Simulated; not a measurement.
{"formula": "CuHg2GaTe4", "space_group": "I-4", "property": "band gap", "method": {"name": "HSE06, without phonons or spin–orbit coupling, but for the values that name the coupling", "program": "dft", "known_error": "In our tests on 80 compounds of Cu or Ag, HSE06 missed the measured gap by 0.35 eV on average, and was usually too narrow."}, "notes": ["The change that spin–orbit coupling makes to the gap is from HSE06 made self-consistent with it."], "caution": "Some of these results are doubtful; see the notes after them.", "values": {"band_gap_eV": 0.61, "gap_type": "direct", "valence_top_at": "Γ", "conduction_bottom_at": "Γ", "least_direct_gap_eV": 0.61, "band_gap_with_spin_orbit_eV": 0.34, "least_direct_gap_with_spin_orbit_eV": 0.34}, "structure": {"cell": {"a": 6.289, "c": 12.348}, "sites": [["Cu", "2a", 0, 0, 0], ["Hg", "2b", 0, 0, 0.5], ["Hg", "2c", 0, 0.5, 0.25], ["Ga", "2d", 0, 0.5, 0.75], ["Te", "8g", 0.2179, 0.2454, 0.8784]], "relaxed_in": "r²SCAN+rVV10", "starting_structure": "a calculated one from the Alexandria database"}, "ground_state": {"method": "r²SCAN+rVV10", "program": "dft", "energy_above_hull_meV_per_atom": 0, "band_gap_eV": 0.08, "band_gap_with_spin_orbit_eV": 0.0, "magnetic_order": "none"}, "notes_on_the_results": {"notes": ["In so narrow a gap the coupling may have inverted the bands, which this calculation doesn't check."]}, "run_times": {"this_property": ["HSE06 single point with band energies, 4 runs (8 atoms): from 35 s (32 k-points, bands at 3 k-points) to 52 s (4×4×4 k-mesh, bands at 3 k-points) on 16 vCPUs (AMD EPYC), summing to 2.9 min.", "HSE06 single point, 3 runs (8 atoms): from 40 s (32 k-points) to 76 s (75 k-points) on 16 vCPUs (AMD EPYC), summing to 2.7 min.", "HSE06 single point, 2 runs (8 atoms): 14 s (32 k-points) and 22 s (4×4×4 k-mesh) on 16 vCPUs (AMD EPYC).", "HSE06+SOC single point (8 atoms, 4×4×4 k-mesh): 3.5 min on 16 vCPUs (AMD EPYC).", "HSE06+SOC single point with band energies (8 atoms, 4×4×4 k-mesh, bands at 3 k-points): 5.1 min on 32 vCPUs (AMD EPYC).", "Together these used 5.3 vCPU-hours."]}}